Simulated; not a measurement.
{"formula": "MnCo3", "space_group": "Immm", "property": "optical response and colour of a metal", "method": {"name": "r²SCAN", "program": "dft", "known_error": "In our tests on 21 metals, its reflectance near 633 nm missed the measured one by 4 percentage points in the median, but by 19 to 28 in copper, TiN and AuAl₂, and in an earlier test by 38 in VN."}, "notes": ["The spectrum is that of independent particles, without local fields or spin–orbit coupling. The free electrons' damping isn't calculated, but taken as 0.1 eV. The transitions between bands are smeared by 0.1 eV, and their lifetimes, which would smooth peaks and dips, are left out.", "A reflectance is a flat surface's at normal incidence, and the colour is that of its mirror reflection in daylight. They and ε are means over polarisations. The film is free-standing and has that mean ε, and the sunlight is AM1.5G. The sphere is far smaller than the wavelength, and a value for a range is a mean over photon energy.", "These are the figures of the magnetic order that is given, and can change much with that order. The plasma energy and colour can be far off if the moments are false.", "The lowest plasmon is taken as the first energy at which ε₁ rises through zero with an ε₂ under 2, or under 5 if that zero is sharp. The strongest peak of energy loss can lie far higher. Over 8 eV ε₁ often grazes zero, so the plasmon can be many eV wide, and another zero could have counted. Its energy hasn't been tested against measurement.", "The remaining notes are on the crystal's structure and ground state.", "r²SCAN can give a metal moments that are too large, or that the real one lacks, and can choose the wrong order."], "structure": {"cell": {"a": 2.836, "b": 4.03, "c": 8.083}, "sites": [["Mn", "2a", 0, 0, 0], ["Co", "2c", 0.5, 0.5, 0], ["Co", "4j", 0.5, 0, 0.2572]], "relaxed_in": "r²SCAN", "starting_structure": "a calculated one from the Alexandria database"}, "values": {"unscreened_plasma_energy_of_free_electrons_eV": 6.18, "least_unscreened_plasma_energy_over_polarisations_eV": 5.7, "polarisation_of_plasmon_and_onset": "along b", "lowest_plasmon_eV": 8.83, "interband_onset_eV": null, "reflectance_percent": {"450 nm": 55, "550 nm": 58, "633 nm": 55, "650 nm": 55}, "permittivity_at_633_nm": {"ε1": 0.23, "ε2": 22}, "interband_ε2": {"0.5 eV": 44, "0.75 eV": 27, "1 eV": 22, "1.25 eV": 19, "1.5 eV": 20, "2 eV": 21, "3 eV": 15, "5 eV": 6.7}, "colour_CIELAB": {"L*": 80, "a*": -3, "b*": 2, "C*": 3}, "sunlight_absorbed_by_an_opaque_piece_percent": 37, "daylight_through_a_10_nm_film_percent": 20, "width_of_hyperbolic_range_eV": 0.0, "absorption_of_a_small_sphere_in_water_um2_per_um3": {"400 to 700 nm": 14, "700 to 1350 nm": 6.0}, "mean_interband_ε2_from_800_to_2500_nm": 24}, "ground_state": {"method": "r²SCAN", "program": "dft", "energy_above_hull_meV_per_atom": 0, "magnetic_order": "ferromagnetic"}, "notes_on_the_results": {"notes": ["The free electrons' plasma energy is 6.18 eV (5.7 along a, 6.5 along b and 6.3 along c). The plasmon is given for light polarised along b, where the crystal conducts best. That polarisation's ε₁ first rises through zero at 1.92 eV, but with an ε₂ of 17 that is too damped to count as a plasmon. The lowest zero that is sharp, or has little loss, is the plasmon at 8.83 eV.", "For light polarised along b, the ε₂ of the transitions between bands is already over 1 at 0.3 eV, the lowest energy that is looked at, so no onset is given. A clear window, in which it stays under 1 just above the plasmon, is looked for only where the plasmon lies under 5 eV.", "At 633 nm, by axis, ε is 1.2 + 24i along a, 0.56 + 18i along b and −1.1 + 23i along c. Depending on the polarisation, it reflects 56% along a, 51% along b and 57% along c, a contrast of 6 points.", "The absorption of a small sphere of it in water has no strong, clear peak between 0.5 and 5 eV, but rises to 79 μm² per μm³ by 5 eV. The sphere's plasmon needs ε₁ near −3.5 and a small ε₂.", "From 1.57 eV to 2.17 eV, ε₁ is negative for one polarisation and positive for another, and that is the widest of several such stretches. But to count as hyperbolic it has to be larger in size than ε₂ in both, and no such range is 0.05 eV wide. Within that stretch it comes nearest at 2.06 eV, where ε is 0.08 + 25i along a, 1.2 + 19i along b and −1.4 + 23i along c."]}, "run_times": {"this_property": ["r²SCAN single point with independent-particle optics (4 atoms, 5,184 k-points, 2,592-point k-mesh for the optics, 75 bands, k·p interpolation between the k-points, spin-polarised): 89 s on 16 vCPUs (AMD EPYC)."]}}